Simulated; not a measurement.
{"formula": "Mg2ZrPt3", "space_group": "P4/mmm", "property": "electric field gradients and quadrupole couplings", "method": {"name": "r²SCAN", "program": "dft", "known_error": "In our tests on 74 crystals, none a known magnet or with a U, 83 quadrupole couplings lay typically 10% from the measured ones, but small ones can be far off, and in four salts with nearly degenerate d orbitals Fe's Mössbauer splittings were mostly 1.6 to 3 times too large."}, "notes": ["Spin–orbit coupling is left out, which can move the gradients at and beside Pt. In our tests it moved some heavy elements' by next to nothing, and Bi's in Bi₂Se₃ by over half.", "The gradients are those of the magnetic state, whose order, uneven filling of the orbitals or slight distortion can give a site a gradient or an asymmetry that the structure's symmetry forbids."], "caution": "Some of these results are doubtful; see the notes after them.", "structure": {"cell": {"a": 3.049, "c": 10.578}, "sites": [["Mg", "2g", 0, 0, 0.3431], ["Zr", "1a", 0, 0, 0], ["Pt", "1d", 0.5, 0.5, 0.5], ["Pt", "2h", 0.5, 0.5, 0.1802]], "relaxed_in": "r²SCAN", "starting_structure": "a calculated one from the Alexandria database"}, "values": {"sites": null}, "ground_state": {"method": "r²SCAN", "program": "dft", "energy_above_hull_meV_per_atom": 57, "magnetic_order": "antiferromagnetic", "kind_of_order_is_decided_in_this_method": false}, "notes_on_the_results": {"notes": ["The gradients are for atoms at rest. Vzz is the tensor's principal value of largest size, in 10²¹ V/m², and η its asymmetry. A site's number counts its element's sites in the structure's order. None is given as a value, since a gradient at Pt didn't settle.", "The gradient at Pt1 didn't settle, since its Vzz of about +2.42 changes by 0.76 on a coarser mesh of k-points.", "The gradient at Pt2 didn't settle, since its Vzz of about +0.23 changes by 0.18 on a coarser mesh of k-points.", "Vzz at other sites: Mg +0.07, Zr −3.94.", "At another element's site that isn't called unsure, a coarser mesh of k-points may change the gradient by up to a quarter, or by 0.04 × 10²¹ V/m² where it is small.", "The remaining notes are on the crystal's structure and ground state.", "The magnetic order is undecided, since the lowest states are too close to rank with confidence. DFT often gives a metal weak moments that the real one lacks, so this one's may not be real."]}, "run_times": {"this_property": ["r²SCAN single point with electric field gradients, 2 runs (12 atoms, spin-polarised, 800 eV cutoff): 41 s (900 k-points) and 43 s (512 k-points) on 16 vCPUs (AMD EPYC)."]}}